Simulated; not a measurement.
{"formula": "Ca3Ni2Sn3", "space_group": "C2/m", "property": "orbital make-up of the electronic states", "method": {"name": "r²SCAN, with Löwdin's projections of the states", "program": "our DFT code", "known_error": "In our tests on 61 crystals, our DFT code and VASP agreed within 0.05 eV on a centre and 1 point on a share nine times in ten, but another choice of orbitals often changes a share by 10 to 60% of itself, and typically moves a centre by 0.1 eV, or by 0.3 for an early metal's d and 0.7 for a metal's p."}, "notes": ["Our DFT code projects the states on free atoms' orbitals, made orthogonal by Löwdin's method, and our own script averages over energy, so counts and shares are approximate.", "A shell's centre is the mean energy of the middle 80% of its filled states, over all its element's atoms, and its marks are the means around their 10% and 90% points. Its count includes its share of the bonds, so a formally empty shell has one too.", "Energies are from the Fermi level, and states are counted down to −12 eV, or −17 for Sn 5s and Sn 5p. A shell may have gaps between its marks, so its centre is a mean and needn't be a level. Weight in a distant band can pull a mark far out, and the centre too.", "Densities of states are of both spins, and are converged to about 5%, except beside narrow peaks and in dips. Those at the Fermi level are averaged over about 0.1 eV, so beside a steep edge they take in its tail.", "The rest of the states lies in shells that aren't named, such as most elements' outer s, or in no orbital, as between the atoms. Most metals' empty p shells aren't projected on, so their neighbours' counts and shares take in part of that weight.", "The empty d shell of Ca is projected on for the shares, and not for the counts.", "The d shell of Ca is wide enough to take in part of the neighbours' states, so its weight at the Fermi level can be too high.", "These states are calculated without spin–orbit coupling, which would split Sn 5p."], "structure": {"cell": {"a": 16.748, "b": 4.385, "c": 5.213, "beta": 99.95}, "sites": [["Ca", "2a", 0, 0, 0], ["Ca", "4i", 0.1584, 0, 0.5726], ["Ni", "4i", 0.2193, 0, 0.0847], ["Sn", "2d", 0, 0.5, 0.5], ["Sn", "4i", 0.3551, 0, 0.9269]], "relaxed_in": "r²SCAN", "starting_structure": "a calculated one from the Alexandria database"}, "values": {"filled_shells": {"Ni 3d": {"electrons_per_atom": 9.0, "centre_eV": -1.78, "lower_mark_eV": -2.9, "upper_mark_eV": -0.9}, "Sn 5s": {"electrons_per_atom": 1.7, "centre_eV": -7.44, "lower_mark_eV": -8.8, "upper_mark_eV": -3.5}, "Sn 5p": {"electrons_per_atom": 3.5, "centre_eV": -2.41, "lower_mark_eV": -4.6, "upper_mark_eV": -0.5}}, "states_at_the_fermi_level_per_eV_per_atom": 0.56, "mean_states_per_eV_per_atom_in_ranges_from_the_fermi_level": {"−1.5 to 0 eV": 0.86, "−0.3 to 0 eV": 0.49, "0 to 0.3 eV": 0.45, "0 to 1.5 eV": 0.46}, "shares_at_the_fermi_level_percent": {"Sn 5p": 40, "Ni 3d": 28, "Ca 3d": 19, "Sn 5s": 3, "the rest": 9}, "states_at_the_fermi_level_per_eV_per_atom_of_its_element": {"Ca 3d": 0.29, "Ni 3d": 0.62, "Sn 5s": 0.05, "Sn 5p": 0.6}}, "ground_state": {"method": "r²SCAN", "program": "our DFT code", "energy_above_hull_meV_per_atom": 38, "magnetic_order": "none"}, "notes_on_the_results": {"notes": ["Within 1.5 eV of the Fermi level the density of states, per eV and atom and averaged over about 0.1 eV, is highest (2.13) at the lower end of that range. Within 1.5 eV of the Fermi level it is lowest (0.31) at +0.45 eV.", "The remaining notes are on the crystal's structure and ground state.", "Another structure of this formula, one from Alexandria in space group Cmcm, lies 29 meV per atom below the crystal."]}, "run_times": {"this_property": ["Our DFT code, r²SCAN single point with density of states, 2 runs (8 atoms, 567 k-points, 3,328-point k-mesh for the density of states): 41 to 56 s each on 16 vCPUs (AMD EPYC).", "Of these, the runs added for the analysis of the shells (methods run: r²SCAN) used 11 vCPU-minutes.", "Of these, the runs added for the analysis of the Fermi level (methods run: r²SCAN) used 15 vCPU-minutes.", "A calculation may also rest on runs that weren't added for it."]}}